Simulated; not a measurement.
{"formula": "VPd8In2", "space_group": "C2/m", "property": "plasma frequency and Fermi velocity", "method": {"name": "r²SCAN", "program": "The DFT code and BoltzTraP2 26.3.1", "known_error": "In our tests on 28 metals, its plasma frequencies missed the measured ones by 13% in the median and were mostly too high, most of all in the magnets Fe and FeSn, at 1.7 and 2.6 times the measured."}, "notes": ["The sums over the Fermi surface are at 300 K, without spin–orbit coupling. The plasma frequency is Drude's, unscreened. All electrons are taken to have one mean free path λ, which isn't calculated. Correlations that make electrons heavier are left out.", "These are the figures of the magnetic order that is given, and can change much with that order.", "The remaining notes are on the crystal's structure and ground state.", "r²SCAN can give a metal moments that are too large, or that the real one lacks, and can choose the wrong order."], "caution": "Some of these results are doubtful; see the notes after them.", "structure": {"cell": {"a": 14.112, "b": 4.059, "c": 6.317, "beta": 107.39}, "sites": [["V", "2a", 0, 0, 0], ["Pd", "4i", 0.0933, 0, 0.4458], ["Pd", "4i", 0.1748, 0, 0.9124], ["Pd", "4i", 0.3631, 0, 0.8207], ["Pd", "4i", 0.4613, 0, 0.2706], ["In", "4i", 0.2809, 0, 0.3449]], "relaxed_in": "r²SCAN", "starting_structure": "a calculated one from the Alexandria database"}, "values": {"plasma_frequency_eV": 2.92, "rms_fermi_velocity_1e5_m_per_s": 3.28, "resistivity_times_mean_free_path_1e-16_ohm_m2": 21.2, "lowest_plasma_frequency_eV": 2.75, "highest_plasma_frequency_eV": 3.05, "resistivity_times_mean_free_path_along_best_axis_1e-16_ohm_m2": 18.7, "resistivity_times_mean_free_path_along_worst_axis_1e-16_ohm_m2": 24.4}, "ground_state": {"method": "r²SCAN", "program": "dft", "energy_above_hull_meV_per_atom": 67, "magnetic_order": "antiferromagnetic"}, "notes_on_the_results": {"notes": ["The plasma frequency is 3.05 eV along b, 2.94 at 5° from the normal to the ab plane and 2.75 at 5° from a, with a root mean square of 2.92. On their own k-mesh, these sums have 0.47 states per eV and atom at the Fermi level.", "The resistivity times λ is 18.7 × 10⁻¹⁶ Ω m² along b, 21.3 at 2° from the normal to the ab plane and 24.4 at 2° from a, with a harmonic mean of 21.2.", "A check of the slopes at some points suggests that the interpolation makes the plasma frequency about 4% too low."]}, "run_times": {"this_property": ["r²SCAN single point with band energies, 56 runs (22 atoms, 294 k-points, spin-polarised): from 1.8 min (bands at 160 k-points) to 6.1 min (bands at 247 k-points) on 16 vCPUs, summing to 2.7 h.", "BoltzTraP2, band interpolation and Boltzmann transport, 4 runs (22 atoms, 24 bands): from 6 s (110 irreducible k-points) to 53 s (2,564 irreducible k-points) on 4 vCPUs (AMD EPYC), summing to 77 s.", "BoltzTraP2, band interpolation and Boltzmann transport (22 atoms, 24 bands, 7,407 irreducible k-points): 2.1 min on 32 vCPUs (AMD EPYC).", "Together these used 44 vCPU-hours."]}}